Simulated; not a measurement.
{"formula": "Ag2InGaO4", "space_group": "P-3m1", "property": "point defect", "of": {"defect": "Sn on In's site"}, "method": {"name": "HSE06 supercell at one k-point, with the atoms held where r²SCAN left them after a search in PBEsol, and corrected for its size", "program": "VASP 6.6.1, with our DFT code for the band gap and the permittivities, and pydefect 0.10.1 for the correction", "known_error": "Twenty donors' levels were 0.13 eV from measured ones on average, but the eight deeper than 0.1 eV were 0.3 off and the worst 1.2."}, "notes": ["Charges from +1 to −1 were calculated, in a supercell of 96 atoms whose images lie 10.8 Å apart. There, at one mean-value k-point, away from Γ, VASP relaxed nine defect structures with PBEsol, and then, with r²SCAN, the best at each charge that the defect held. A relaxation stops, often at its first step in the second functional, once it is predicted to gain under 4 meV more in the first or 8 meV in the second, and that gain is counted. One that runs out of steps may have up to 50 meV left. The size correction (after Kumagai and Oba) uses a static permittivity of 7.8 to 11.2 by axis.", "Only the nearest neighbours are listed, so longer bonds may be left out.", "A shallow level's depth isn't the hybrid's own, since the model takes its mass and permittivity from the study in r²SCAN.", "The remaining notes are on the crystal's structure and ground state.", "r²SCAN puts Cu's and Ag's filled d levels too high, so such a compound's gap is typically 0.8 to 1.5 eV too narrow, and can close."], "caution": "Some of these results are doubtful; see the notes after them.", "structure": {"cell": {"a": 3.129, "c": 12.581}, "sites": [["Ag", "2d", "1/3", "2/3", 0.2575], ["In", "1a", 0, 0, 0], ["Ga", "1b", 0, 0, 0.5], ["O", "2d", "1/3", "2/3", 0.0915], ["O", "2d", "1/3", "2/3", 0.4242]], "relaxed_in": "r²SCAN", "starting_structure": "a calculated one from the Open Quantum Materials Database"}, "values": {"host_band_gap_eV": 1.75, "stable_charges": [1, 0], "transition_levels": [{"charges": "+1/0", "above_valence_band_eV": 1.7, "below_conduction_band_eV": 0.05, "kind": "shallow donor"}]}, "ground_state": {"method": "r²SCAN", "program": "our DFT code", "energy_above_hull_meV_per_atom": 49, "magnetic_order": "none"}, "notes_on_the_results": {"notes": ["VASP then ran HSE06 on two of the defect's structures and on the perfect cell, with the atoms held. Those are the states that were stable in r²SCAN or might become so, and the hybrid hasn't tested any other charge. The valence-band top is the perfect cell's highest level, moved by r²SCAN's step from its k-point to the true top, and the gap of 1.8 eV is HSE06's by our DFT code.", "As the Fermi level rises through the gap, the defect's charge goes from +1 to 0. (+1/0) is shallow: no deeper state of its electron was found, and a hydrogen-like model with a calculated band mass of 0.33 free-electron masses binds it by roughly 0.046 eV. No negative state was found to be stable in the gap.", "Counting from the valence-band top, the study from r²SCAN's energies, in the same gap, has (+1/0) shallow, about 0.046 eV from the conduction-band bottom by a hydrogen-like model.", "At a charge of +1, it has 6 O at 2.06 Å, where In had 6 O at 2.14 Å.", "In HSE06 some of the charge is in a band at a charge of 0, so that state is left out.", "At a charge of −1 the extra electrons spread widely from each of the search's usual starting structures that settled in PBEsol, whose conduction band lies too low. So three distorted starting structures were relaxed again at a k-point where that band lies 0.97 eV higher. None gave a settled structure with those electrons localised in the gap. A DX centre isn't ruled out.", "These further numbers aren't settled. A state at a charge of 0 isn't counted, since some of the charge is in a band. If it is counted, then by HSE06's own states, at +1 and 0, (+1/0) lies 0.20 eV inside the conduction band. The energy of so spread an electron depends on the cell. At its one k-point, the perfect crystal's lowest empty level lies 0.56 eV above the conduction-band bottom, and the electron gains up to 0.10 eV by exchange with itself."]}, "run_times": {"this_property": ["Our DFT code, r²SCAN single point (8 atoms, 144 k-points): 5 s on 4 vCPUs (Intel Xeon 6975P-C).", "Our DFT code, HSE06 single point with band energies (8 atoms, 225 k-points, bands at 2 k-points): 49 s on 16 vCPUs (AMD EPYC).", "Our DFT code, r²SCAN single point with band energies (8 atoms, 225 k-points, bands at 4 k-points): 5 s on 4 vCPUs (Intel Xeon).", "Our DFT code, r²SCAN DFPT Γ-point phonons, permittivity and Born charges with their ground state (8 atoms, 225 k-points, further k-points of its own for the field's response): 2.6 min on 4 vCPUs (Intel Xeon Platinum 8488C).", "pydefect, finite-size charge corrections, 9 runs: 2 to 4 s each on 4 vCPUs, summing to 24 s.", "Its runs, timed or not, include those on the perfect crystal, and the semilocal search for the defect's structures."]}}